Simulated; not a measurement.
{"formula": "HgBe2In2Cl6", "space_group": "P-1", "property": "one free layer's structure and bands, and the energy to peel it off the crystal", "method": {"name": "r²SCAN+rVV10, with HSE06 for the gap that is marked so", "program": "dft", "known_error": "In our tests its exfoliation energies lay within the wide scatter of measurements for three crystals and 35% under the one measurement for a fourth, the gaps of 11 monolayers were on average a fifth narrower than tunnelling spectra give on a substrate (which itself narrows them), and the ionisation energies of three dichalcogenides were within 0.15 eV of the usual values on a substrate, so that with the narrow gaps their affinities came out 0.4 to 0.6 eV too large, while wide-gap BN's ionisation energy was 1.5 eV too small. Those tests were all without HSE06."}, "notes": ["Energies are for each Å² that the layer has in the crystal.", "Here k is in the reciprocal vectors of the layer's cell.", "The layer's other figures leave out spin–orbit coupling.", "The layer was relaxed with about 14 Å of vacuum between its images, keeping its symmetry, and wasn't tested for distortions or unstable vibrations.", "The space group and the ground state are the bulk crystal's, as are the sizes of the errors in the later notes, though their warnings about the method hold for the layer too.", "The remaining notes are on the crystal's structure and ground state.", "The gap of a halide in r²SCAN+rVV10 is typically 25 to 35% too narrow, by our tests."], "caution": "Some of these results are doubtful; see the notes after them.", "values": {"exfoliation_energy_meV_per_Å2": null, "exfoliation_energy_without_relaxing_the_layer_meV_per_Å2": 20.9, "layer_band_gap_eV": null, "layer_spacing_in_the_crystal_Å": 3.69, "shortest_contact_between_layers_Å": 3.41}, "structure": {"free_layer": {"layer_group_in_its_standard_setting": "p-1", "cell": {"a": 9.023, "b": 8.222, "gamma": 116.86}, "columns": ["element", "x", "y", "height_Å"], "atoms": [["Hg", 0.0, 0.0, 0.0], ["Be", 0.4496, 0.3212, -0.298], ["Be", 0.5504, 0.6788, 0.298], ["In", 0.247, 0.8569, -1.002], ["In", 0.753, 0.1431, 1.002], ["Cl", 0.3966, 0.2064, -2.088], ["Cl", 0.583, 0.8716, -1.093], ["Cl", 0.684, 0.538, -0.189], ["Cl", 0.316, 0.462, 0.189], ["Cl", 0.417, 0.1284, 1.093], ["Cl", 0.6034, 0.7936, 2.088]], "relaxed_in": "r²SCAN+rVV10"}, "bulk_crystal": {"cell": {"a": 6.574, "b": 8.643, "c": 6.2, "alpha": 82.99, "beta": 79.62, "gamma": 52.08}, "sites": [["Hg", "1a", 0, 0, 0], ["Be", "2i", 0.2827, 0.1607, 0.4198], ["In", "2i", 0.2638, 0.5885, 0.839], ["Cl", "2i", -0.0707, 0.3272, 0.5878], ["Cl", "2i", 0.2752, 0.244, 0.104], ["Cl", "2i", 0.5677, 0.1356, 0.5484]], "relaxed_in": "r²SCAN+rVV10", "starting_structure": "a calculated one from the Alexandria database"}}, "ground_state": {"method": "r²SCAN+rVV10", "program": "dft", "energy_above_hull_meV_per_atom": 42, "magnetic_order": "none"}, "notes_on_the_results": {"notes": ["The state of the free layer is in doubt, since its cell was still changing at our limit on its steps. So the relaxed layer's figures are unreliable, and none is given as a value. Its structure is given as its runs left it.", "The layer changes its shape when it's freed, with atoms moving by up to 1.1 Å.", "Where the edges lie is less sure than the gap, since other valleys may come close.", "In HSE06, by the DFT code, at the same positions and without spin–orbit coupling, the layer's gap is 3.11 eV, direct or nearly so. The crystal's gap in HSE06 is 2.26 eV.", "In the DFT code's r²SCAN+rVV10, the layer's gap is 2.74 eV with spin–orbit coupling and 2.83 eV without.", "The shortest contact between the crystal's layers is In–In, which may be partly a chemical bond, unlike those in the van der Waals crystals of our tests.", "The remaining notes are on the crystal's structure and ground state.", "The crystal's relaxation moved far from the starting structure."]}, "run_times": {"this_property": ["r²SCAN+rVV10 single point, 6 runs (11 atoms, 72 k-points): 6 to 20 s each on 16 vCPUs (Intel Xeon), summing to 53 s.", "r²SCAN+rVV10 single point, 3 runs (11 atoms, 9 k-points, cell with vacuum): 14 to 26 s each on 4 vCPUs (Intel Xeon), summing to 57 s.", "r²SCAN+rVV10 relaxation in a fixed cell, 12 runs (11 atoms, 9 k-points, cell with vacuum): from 12 s (5 steps) to 31 s (7 steps) on 16 vCPUs (Intel Xeon), summing to 4.1 min.", "r²SCAN+rVV10 single point with band energies, 4 runs (11 atoms, 9 k-points, cell with vacuum): from 23 s (bands at 54 k-points) to 33 s (bands at 51 k-points) on 16 vCPUs (Intel Xeon), summing to 1.8 min.", "HSE06 single point with band energies (11 atoms, 4 k-points, bands at 1 k-point, cell with vacuum): 11 s on 32 vCPUs (Intel Xeon).", "HSE06 single point with band energies (11 atoms, 40 k-points, bands at 4 k-points): 33 s on 16 vCPUs (Intel Xeon).", "r²SCAN+rVV10+SOC single point with band energies (11 atoms, 9 k-points, bands at 11 k-points, cell with vacuum): 19 s on 16 vCPUs (Intel Xeon).", "Together these used 2.2 vCPU-hours."]}}